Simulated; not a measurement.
{"formula": "Co4PtGa5", "space_group": "P4/mmm", "property": "magnetocrystalline anisotropy and orbital moments", "method": {"name": "r²SCAN with spin–orbit coupling, in the projected form, by second variation, summed by tetrahedra", "program": "dft", "known_error": "On 20 ferromagnetic metals in our tests, given their measured structures and orders, it had the measured easy direction for 16 and the anisotropy constant within a factor of two for 10, but another order can reverse its sign. r²SCAN has no unique form for spins that can tilt. On 60 random magnets with small cells, in the DFT code but with smearing, older PAW data and coarser k-meshes, the spin–orbit part in its multicollinear form, which we trust less, differed from the projected form's by a median of 21%, and had the other sign for 6. In the projected form, second variation came within 10% of self-consistent runs for 56 of the 58 of those that had both."}, "notes": ["With so heavy an element, second variation can be a third off a self-consistent result.", "The anisotropy is for 0 K, and includes the dipolar energy. We haven't tested the orbital moments against measurements.", "The remaining notes are on the crystal's structure and ground state.", "r²SCAN puts the magnetic metals Cr, Fe and Co too low in energy beside many of their compounds, so one that has been made can seem unstable, most of all where that element is among its competing phases.", "r²SCAN can give a metal moments that are too large, or that the real one lacks, and can choose the wrong order."], "structure": {"cell": {"a": 2.918, "c": 14.453}, "sites": [["Co", "2g", 0, 0, 0.2104], ["Co", "2g", 0, 0, 0.4039], ["Pt", "1a", 0, 0, 0], ["Ga", "1d", 0.5, 0.5, 0.5], ["Ga", "2h", 0.5, 0.5, 0.1175], ["Ga", "2h", 0.5, 0.5, 0.3083]], "relaxed_in": "r²SCAN", "starting_structure": "a calculated one from the Alexandria database"}, "values": {"anisotropy_constant_MJ_per_m3": -0.16, "anisotropy_energy_meV_per_magnetic_atom": -0.03, "easy_plane_at_right_angles_to": "c", "direction_is_clear_of_the_k_point_error": true, "orbital_moments_μB": {"spins along c": {"Co1": 0.026, "Co2": 0.03, "Pt": 0.015, "Ga2": -0.003}, "spins along a": {"Co1": 0.041, "Co2": 0.032, "Pt": 0.014, "Ga2": -0.004}}}, "ground_state": {"method": "r²SCAN", "program": "dft", "energy_above_hull_meV_per_atom": 58, "magnetic_order": "antiferromagnetic"}, "notes_on_the_results": {"notes": ["In the calculated order, spins are opposed in all of the Co2–Co2 pairs at 2.78 Å and in all of the Co1–Co2 pairs at 2.80 Å. An element's sites are numbered as they come in the structure. The real crystal's pattern can be another.", "Spin–orbit coupling is added to the collinear state by second variation. In r²SCAN the spin moments within atomic spheres are Co1 ±0.97, Co2 ±0.77, Pt ±0.10 μB.", "The spins lie in the plane at right angles to c. Along c they cost 0.0302 meV per magnetic atom more, so K = −0.157 MJ/m³, to within about 0.025 from the k-points and how they are summed.", "In meV per magnetic atom, the energy along a less that along c is made of −0.0313 from spin–orbit coupling in second variation with smearing, +0.0096 from removing the smearing and −0.0086 from the dipolar fields between the atoms (without a sample's shape). Half the change in each element's spin–orbit energy is Co +0.0163, Pt −0.0626, Ga +0.0139. That splits what two elements cause together equally between them, and would add up to the first part if second order were exact.", "Orbital moments are means over a site's atoms, projected on orthogonalised (Löwdin) atomic orbitals, in second variation, and positive where parallel to the atom's spin.", "The dipolar part is summed over the spin density of the run without spin–orbit coupling. It leaves out each atom's field on itself, taking an atom to be all the points that lie nearest to it. With touching spheres as the atoms, it would be −0.0080 meV per magnetic atom, in place of −0.0086.", "In its projected form, r²SCAN sees the spin density only along the direction that is being tested, so a tilt of the spins away from that direction has no exchange field.", "The finest k-mesh has 1,296 points. The directions' energies are summed on it by tetrahedra, which have no smearing but converge more slowly with the k-mesh. The density, the spin and orbital moments and the elements' shares have a Gaussian smearing of 0.1 eV. The PAW data and the cutoff, of 627 eV, are the defaults of the DFT code."]}, "run_times": {"this_property": ["r²SCAN single point (20 atoms, 162 k-points, spin-polarised): 17 s on 8 vCPUs (Intel Xeon).", "NumPy and SciPy, dipolar sum over the spin density: 6 s on 8 vCPUs (Intel Xeon).", "r²SCAN single point with force-theorem magnetic anisotropy, continued from the converged state, 2 runs (20 atoms, 162 k-points, spin-polarised): 76 s and 4.0 min (1,296-point k-mesh for the non-self-consistent bands) on 8 vCPUs (Intel Xeon).", "Together these used 45 vCPU-minutes."]}}